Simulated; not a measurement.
{"formula": "YF3", "space_group": "Pnma", "property": "a dopant's or impurity's charge states, levels and formation energy", "of": {"defect": "Br on F's site", "site": ["F", "4c", 0.4773, 0.25, 0.9116]}, "series": ["Guests on F's site in YF3 (Pnma)", "Br on F's site in different crystals"], "results": {"r²SCAN": {"method": {"name": "r²SCAN supercell at one k-point, searched from several starting structures in PBEsol, corrected for its size, and set against HSE06's band edges", "program": "VASP 6.6.1 for the supercells and the alignment of the band edges, and our DFT code for the host's permittivities, gap in HSE06 and competing phases, with our own scripts for the search, the relaxations and the size correction", "known_error": "As it's run here, against 16 measured levels of s and p elements on a site (12 in Si or Ge), this method was 0.09 eV off on average, or 7% of the gap (34% at worst), where guessing mid-gap is 31% off. That passed our mark. It gave no value for 2 more. The tests of the method as it's run here weren't blind: the calculation, and our rules for which values count, were refined after results on those cases had been seen, though nothing was fitted to them. Formation energies were checked only for 8 interstitial 3d metals in Si, and were 0.43 eV (16%) from measured ones on average, and mostly too low.", "formation_energies": "They are VASP's, all lowered by 0.03 eV, which is our DFT code's difference from it on single points at a charge of 0, each with its own elements. That is because VASP's PAW files here are lighter. At a charge of +4 the shifted energy still lies about 0.12 eV above our DFT code's."}, "values": {"host_band_gap_in_HSE06_eV": 10.26, "stable_charges": [4, 2, 1, 0, -3, -4], "further_charges_may_be_stable": true, "transition_levels": [{"charges": "+4/+2", "above_valence_band_eV": 1.41, "below_conduction_band_eV": 8.84}, {"charges": "+2/+1", "above_valence_band_eV": 2.16, "below_conduction_band_eV": 8.1}, {"charges": "+1/0", "above_valence_band_eV": 2.69, "below_conduction_band_eV": 7.57}, {"charges": "0/-3", "above_valence_band_eV": 9.43, "below_conduction_band_eV": 0.83}, {"charges": "-3/-4", "above_valence_band_eV": 9.76, "below_conduction_band_eV": 0.5}], "formation_energy_with_fermi_level_at_valence_band_top_eV": {"+4": -5.46, "+3": -3.9, "+2": -2.63, "+1": -0.47, "0": 2.21, "-1": 11.67, "-2": 21.1, "-3": 30.49, "-4": 40.24}, "formation_energy_with_fermi_level_in_mid_gap_eV": 2.21, "growth_for_these_energies": {"favours_the_defect": "most", "chemical_potentials_from_elements_at_0_K_eV": {"Br": -2.82, "F": -5.93}, "in_equilibrium_with": ["solid YBr₃ from the Materials Project"]}, "unpaired_electrons": {"+4": 0, "+2": 0, "+1": 1, "0": 0, "-3": 1, "-4": 0}, "capture_of_a_carrier": {"charge_before": 1, "captures": "electron", "zero_phonon_line_eV": 7.57, "relaxation_energy_eV": 1.31, "mean_phonon_energy_meV": 47, "huang_rhys_factor": 28.0, "classical_barrier_to_nonradiative_capture_eV": 7.47, "emission_peak_if_radiative_eV": 6.26, "emission_width_at_300_K_eV": 0.69}}, "bader_charges": {"method": "Bader's partition of r²SCAN's density in our DFT code, on VASP's structures and spins, in units of e. They are usually much smaller than formal charges.", "by_the_cell's_charge": {"+4": {"guest": 1.54, "atom_that_it_replaces": -0.82, "nearest_neighbours": [{"element": "F", "count": 4, "mean_charge": -0.6, "in_the_perfect_crystal": -0.81}]}, "+2": {"guest": 0.5, "atom_that_it_replaces": -0.82, "nearest_neighbours": [{"element": "F", "count": 2, "mean_charge": -0.64, "in_the_perfect_crystal": -0.81}]}, "+1": {"guest": -0.03, "atom_that_it_replaces": -0.82, "nearest_neighbours": [{"element": "Y", "count": 3, "mean_charge": 2.38, "in_the_perfect_crystal": 2.43}, {"element": "F", "count": 10, "mean_charge": -0.8, "in_the_perfect_crystal": -0.81}]}, "0": {"guest": -0.6, "atom_that_it_replaces": -0.82, "nearest_neighbours": [{"element": "Y", "count": 3, "mean_charge": 2.37, "in_the_perfect_crystal": 2.43}, {"element": "F", "count": 10, "mean_charge": -0.81, "in_the_perfect_crystal": -0.81}]}, "−3": {"guest": -0.64, "atom_that_it_replaces": -0.82, "nearest_neighbours": [{"element": "Y", "count": 3, "mean_charge": 2.04, "in_the_perfect_crystal": 2.43}, {"element": "F", "count": 11, "mean_charge": -0.82, "in_the_perfect_crystal": -0.81}]}, "−4": {"guest": -0.65, "atom_that_it_replaces": -0.82, "nearest_neighbours": [{"element": "Y", "count": 3, "mean_charge": 2.04, "in_the_perfect_crystal": 2.43}, {"element": "F", "count": 11, "mean_charge": -0.82, "in_the_perfect_crystal": -0.81}]}}}, "second_code": {"method": "Our DFT code repeated the stable states in r²SCAN as single points on VASP's structures and spins, with its own PAW files and its own energies of the elements. It then searched each for a lower electronic state, with the spin free and the atoms held. The structures, the band edges, any change in a larger supercell and any hydrogen-like estimate are taken from the first calculation, so those aren't checked.", "levels_above_valence_band": {"(+4/+2)": {"VASP_eV": 1.41, "dft_eV": 1.44, "difference_as_percent_of_the_gap": 0.3}, "(+2/+1)": {"VASP_eV": 2.16, "dft_eV": 2.22, "difference_as_percent_of_the_gap": 0.6}, "(+1/0)": {"VASP_eV": 2.69, "dft_eV": 2.69, "difference_as_percent_of_the_gap": 0.0}, "(0/−3)": {"VASP_eV": 9.43, "dft_eV": 9.41, "difference_as_percent_of_the_gap": -0.2}, "(−3/−4)": {"VASP_eV": 9.76, "dft_eV": 9.75, "difference_as_percent_of_the_gap": -0.1}}, "formation_energy_from_the_elements_in_mid_gap": {"VASP_eV": 5.36, "dft_eV": 5.32, "difference_as_percent": -0.6}, "search_by_charge": {"+4": "It found no state more than 0.05 eV lower.", "+2": "It found no state more than 0.05 eV lower.", "+1": "It found no state more than 0.05 eV lower.", "0": "It found no state more than 0.05 eV lower.", "−3": "It found no state more than 0.05 eV lower.", "−4": "It found no state more than 0.05 eV lower."}}, "g0w0": {"method": "Our DFT code ran G₀W₀ from r²SCAN, without spin–orbit coupling, on the host's own cell, with a k-mesh of 3×3×2, and on the defect's closed shells, with the supercell's 96 sites and one k-point. A closed shell's quasiparticle gives the level with the atoms held, and our own code corrects that for the cell's size, taking its charge as a point. VASP's energy of the relaxation that follows is added where an electron leaves, and subtracted where one arrives. A level that takes several electrons at once is the mean of its steps. These levels weren't converged in the cell's size or checked against measurements, and a d or f level can depend strongly on the functional from which G₀W₀ starts.", "host's_gap_eV": 12.17, "levels": {"(+4/+2)": {"r²SCAN's_level_as_percent_of_HSE06's_gap": 14, "G₀W₀'s_level_above_its_valence_band_eV": 1.86, "as_percent_of_its_gap": 15, "steps": [{"from_charge": 4, "to_charge": 3, "G₀W₀'s_level_with_the_atoms_held_eV": 5.28, "r²SCAN's_relaxation_energy_eV": 2.85}, {"from_charge": 2, "to_charge": 3, "G₀W₀'s_level_with_the_atoms_held_eV": 0.2, "r²SCAN's_relaxation_energy_eV": 1.11}]}, "(+2/+1)": {"r²SCAN's_level_as_percent_of_HSE06's_gap": 21, "G₀W₀'s_level_above_its_valence_band_eV": 3.12, "as_percent_of_its_gap": 26, "steps": [{"from_charge": 2, "to_charge": 1, "G₀W₀'s_level_with_the_atoms_held_eV": 6.83, "r²SCAN's_relaxation_energy_eV": 3.71}]}, "(+1/0)": {"r²SCAN's_level_as_percent_of_HSE06's_gap": 26, "G₀W₀'s_level_above_its_valence_band_eV": 3.58, "as_percent_of_its_gap": 29, "steps": [{"from_charge": 0, "to_charge": 1, "G₀W₀'s_level_with_the_atoms_held_eV": 2.46, "r²SCAN's_relaxation_energy_eV": 1.12}]}}}}, "HSE06": {"method": {"name": "HSE06 supercell at one k-point, with the atoms relaxed from where r²SCAN left them after a search in PBEsol, and corrected for its size", "program": "Our DFT code, after the semilocal runs in VASP 6.6.1, with our own scripts for the search, the relaxations and the size correction", "known_error": "As it's run here, against 18 measured levels of s and p elements on a site (13 in Si or Ge), this method was 0.08 eV off on average, or 9% of the gap (36% at worst), and mostly too high, where guessing mid-gap is 32% off. That passed our mark. The tests of the method as it's run here weren't blind: the calculation, and our rules for which values count, were refined after results on those cases had been seen, though nothing was fitted to them."}, "values": {"host_band_gap_eV": 10.22, "stable_charges": [4, 2, 1, 0, -2, -3, -4], "further_charges_may_be_stable": true, "transition_levels": [{"charges": "+4/+2", "above_valence_band_eV": 1.51, "below_conduction_band_eV": 8.72}, {"charges": "+2/+1", "above_valence_band_eV": 2.46, "below_conduction_band_eV": 7.77}, {"charges": "+1/0", "above_valence_band_eV": 2.62, "below_conduction_band_eV": 7.61}, {"charges": "0/-2", "above_valence_band_eV": 9.49, "below_conduction_band_eV": 0.74}, {"charges": "-2/-3", "above_valence_band_eV": 9.49, "below_conduction_band_eV": 0.73}, {"charges": "-3/-4", "above_valence_band_eV": 9.74, "below_conduction_band_eV": 0.48}], "capture_of_a_carrier": {"charge_before": 1, "captures": "electron", "zero_phonon_line_eV": 7.61, "relaxation_energy_eV": 1.41, "mean_phonon_energy_meV": 47, "huang_rhys_factor": 30.1, "classical_barrier_to_nonradiative_capture_eV": 6.8, "emission_peak_if_radiative_eV": 6.2, "emission_width_at_300_K_eV": 0.71}}}, "DD-RSH-CAM": {"method": {"name": "DD-RSH-CAM supercell at one k-point, with the atoms relaxed from where r²SCAN left them after a search in PBEsol, and corrected for its size", "program": "Our DFT code, after the semilocal runs in VASP 6.6.1, with our own scripts for the search, the relaxations and the size correction", "known_error": "As it's run here, against 16 measured levels of s and p elements on a site (13 in Si or Ge), this method was 0.10 eV off on average, or 10% of the gap (42% at worst), and mostly too high, where guessing mid-gap is 31% off. That passed our mark. It gave no value for 2 more. The tests of the method as it's run here weren't blind: the calculation, and our rules for which values count, were refined after results on those cases had been seen, though nothing was fitted to them."}, "values": {"host_band_gap_eV": 13.52, "stable_charges": [4, 2, 1, 0, -2, -3, -4], "further_charges_may_be_stable": true, "transition_levels": [{"charges": "+4/+2", "above_valence_band_eV": 3.58, "below_conduction_band_eV": 9.94}, {"charges": "+2/+1", "above_valence_band_eV": 4.68, "below_conduction_band_eV": 8.84}, {"charges": "+1/0", "above_valence_band_eV": 4.76, "below_conduction_band_eV": 8.76}, {"charges": "0/-2", "above_valence_band_eV": 11.94, "below_conduction_band_eV": 1.58}, {"charges": "-2/-3", "above_valence_band_eV": 11.94, "below_conduction_band_eV": 1.58}, {"charges": "-3/-4", "above_valence_band_eV": 12.36, "below_conduction_band_eV": 1.16}], "capture_of_a_carrier": {"charge_before": 1, "captures": "electron", "zero_phonon_line_eV": 8.76, "relaxation_energy_eV": 1.59, "mean_phonon_energy_meV": 49, "huang_rhys_factor": 32.8, "classical_barrier_to_nonradiative_capture_eV": 8.07, "emission_peak_if_radiative_eV": 7.17, "emission_width_at_300_K_eV": 0.76}}}}, "formation_energy_from_the_elements_in_mid_gap": {"about": "The guest comes from its element at 0 K, and any atom that it replaces returns to its own, so no compound limits their chemical potentials. The Fermi level is in the middle of HSE06's gap, and each method has its own lowest charge there. The elements have r²SCAN's structures and magnetic orders in each method, but for weak moments and moves worth under 0.05 eV, and any change that r²SCAN found in a larger supercell is added in each. Unless it's noted otherwise, the r²SCAN and rev-vdW-DF2 values are VASP's, shifted by our DFT code's difference from it on single points in r²SCAN. The HSE06 value comes from the same code and supercells as its levels, with no dispersion forces. The rev-vdW-DF2 value comes from single points in VASP on r²SCAN's structures and spins, at each charge within 0.5 eV of the lowest in r²SCAN. HSE06's and rev-vdW-DF2's formation energies haven't been checked against measurements.", "r²SCAN": {"program": "VASP, shifted towards our DFT code", "charge": 0, "energy_eV": 5.32}, "HSE06": {"program": "our DFT code", "charge": 0, "energy_eV": 5.26, "by_charge_with_fermi_level_at_valence_band_top_eV": {"+4": -2.83, "+2": 0.18, "+1": 2.64, "0": 5.26, "−2": 24.23, "−3": 33.72, "−4": 43.46}}, "rev-vdW-DF2": {"program": "VASP, shifted towards our DFT code", "charge": 0, "energy_eV": 5.29}, "agreement": {"on_the_sign": "they agree", "spread_eV": 0.06, "spread_as_percent_of_the_mean_size": 1}}, "explaining_quantities": {"about": "These are for the first supercell, and the charges that came out stable, except those whose energy is only an estimate. Each functional relaxes from the last one's structure, and stops once it's predicted to gain under 8 meV more (16 in r²SCAN, after its first step), so distances may be a few hundredths of an Å off its own minimum, or still the last one's. One k-point can split bonds that should be equal, by as much as 6% for a soft centre in a narrow gap, and so a splitting of that size doesn't show a real distortion. A guest's move off its site may be false too. Orbitals are Kohn–Sham ones at the supercell's one k-point, which misses the band edges, and count from that functional's own valence-band top with no correction for the cell's charge, so they aren't transition levels. The nearest atoms needn't all be bonded.", "host_band_edges_on_r²SCAN's_structure_with_the_mean_potentials_aligned": {"r²SCAN": {"valence_band_top_eV": 0.0, "conduction_band_bottom_eV": 8.68}, "HSE06": {"valence_band_top_eV": -1.09, "conduction_band_bottom_eV": 9.17}}, "host_static_permittivity_in_r²SCAN_principal_values": [9.2, 9.3, 14.2], "r²SCAN": {"moments_and_shares": "within VASP's atomic spheres", "nearest_atoms_of_the_replaced_atom_Å": {"Y": [2.29, 2.3, 2.5], "F": [2.58, 2.58, 2.77, 2.77, 2.77, 2.77, 2.81, 2.81]}, "by_charge": {"+4": {"nearest_atoms_Å": {"F": [1.83, 1.93, 1.95, 2.79, 2.82, 2.91, 3.01, 3.09, 3.16], "Y": [2.96]}, "guest_off_its_site_Å": 1.24, "largest_move_of_a_host_atom_Å": 1.92, "the_cell's_moment_μB": 0, "highest_filled_orbital": {"eV": 0.06, "percent_on_the_guest": 0}, "lowest_empty_orbital": {"eV": 2.86, "percent_on_the_guest": 52}}, "+2": {"nearest_atoms_Å": {"F": [1.96, 1.99, 2.63, 2.68, 2.83, 2.86, 2.92, 2.93], "Y": [2.74, 2.89, 2.93]}, "guest_off_its_site_Å": 0.63, "largest_move_of_a_host_atom_Å": 1.05, "the_cell's_moment_μB": 0, "highest_filled_orbital": {"eV": 0.43, "percent_on_the_guest": 41}, "lowest_empty_orbital": {"eV": 3.67, "percent_on_the_guest": 54}}, "+1": {"no_atom_moved_in_this_functional": true, "nearest_atoms_Å": {"Y": [2.64, 2.74, 2.77], "F": [2.66, 2.66, 2.7, 2.7, 2.71, 2.71, 2.96, 2.96, 3.04]}, "guest_off_its_site_Å": 0.22, "largest_move_of_a_host_atom_Å": 0.43, "the_cell's_moment_μB": 1, "moment_on_the_guest_μB": 0.56, "highest_filled_orbital": {"eV": 0.5, "percent_on_the_guest": 43}, "lowest_empty_orbital": {"eV": 1.76, "percent_on_the_guest": 65}}, "0": {"no_atom_moved_in_this_functional": true, "nearest_atoms_Å": {"Y": [2.6, 2.65, 2.69], "F": [2.78, 2.78, 2.8, 2.8, 2.86, 2.86, 2.96, 2.96, 3.04]}, "guest_off_its_site_Å": 0.14, "the_cell's_moment_μB": 0, "highest_filled_orbital": {"eV": 1.97, "percent_on_the_guest": 70}, "lowest_empty_orbital": {"eV": 8.57, "percent_on_the_guest": 3}}, "-3": {"nearest_atoms_Å": {"Y": [2.67, 2.74, 2.75], "F": [2.81, 2.82, 2.83, 2.84, 2.86, 2.87, 2.89, 2.95, 3.07]}, "guest_off_its_site_Å": 0.31, "largest_move_of_a_host_atom_Å": 1.21, "the_cell's_moment_μB": 1, "moment_on_the_guest_μB": 0.0, "highest_filled_orbital": {"eV": 7.21, "percent_on_the_guest": 0}, "lowest_empty_orbital": {"eV": 8.53, "percent_on_the_guest": 0}}, "-4": {"nearest_atoms_Å": {"Y": [2.7, 2.74, 2.83], "F": [2.8, 2.81, 2.82, 2.83, 2.84, 2.86, 2.86, 2.97, 3.11]}, "guest_off_its_site_Å": 0.34, "largest_move_of_a_host_atom_Å": 1.06, "the_cell's_moment_μB": 0, "highest_filled_orbital": {"eV": 7.27, "percent_on_the_guest": 0}, "lowest_empty_orbital": {"eV": 8.36, "percent_on_the_guest": 0}}}}, "HSE06": {"moments_and_shares": "Hirshfeld's and Voronoi's, in our DFT code", "nearest_atoms_of_the_replaced_atom_Å": {"Y": [2.29, 2.3, 2.51], "F": [2.58, 2.58, 2.77, 2.77, 2.78, 2.78, 2.81, 2.81]}, "by_charge": {"+4": {"nearest_atoms_Å": {"F": [1.81, 1.87, 1.93, 1.93, 2.78, 2.83, 2.91, 3.03, 3.1, 3.18], "Y": [2.97]}, "guest_off_its_site_Å": 1.26, "largest_move_of_a_host_atom_Å": 1.93, "the_cell's_moment_μB": 0, "highest_filled_orbital": {"eV": 0.13, "percent_on_the_guest": 7}, "lowest_empty_orbital": {"eV": 4.96, "percent_on_the_guest": 48}}, "+2": {"nearest_atoms_Å": {"F": [1.93, 1.96, 2.63, 2.68, 2.83, 2.87, 2.93, 2.95], "Y": [2.75, 2.91, 2.92]}, "guest_off_its_site_Å": 0.64, "largest_move_of_a_host_atom_Å": 1.07, "the_cell's_moment_μB": 0, "highest_filled_orbital": {"eV": 0.81, "percent_on_the_guest": 52}, "lowest_empty_orbital": {"eV": 5.79, "percent_on_the_guest": 50}}, "+1": {"nearest_atoms_Å": {"F": [2.64, 2.64, 2.7, 2.7, 2.72, 2.72, 2.95, 2.95, 3.04], "Y": [2.64, 2.75, 2.81]}, "guest_off_its_site_Å": 0.22, "largest_move_of_a_host_atom_Å": 0.45, "the_cell's_moment_μB": 1, "moment_on_the_guest_μB": 0.72, "highest_filled_orbital": {"eV": 0.83, "percent_on_the_guest": 52}, "lowest_empty_orbital": {"eV": 3.25, "percent_on_the_guest": 70}}, "0": {"nearest_atoms_Å": {"Y": [2.61, 2.66, 2.7], "F": [2.77, 2.77, 2.82, 2.82, 2.85, 2.85, 2.95, 2.95, 3.04]}, "guest_off_its_site_Å": 0.14, "largest_move_of_a_host_atom_Å": 0.37, "the_cell's_moment_μB": 0, "highest_filled_orbital": {"eV": 2.46, "percent_on_the_guest": 72}, "lowest_empty_orbital": {"eV": 10.1, "percent_on_the_guest": 7}}, "-2": {"nearest_atoms_Å": {"Y": [2.66, 2.72, 2.76], "F": [2.79, 2.81, 2.81, 2.81, 2.83, 2.83, 2.89, 2.93, 3.09]}, "guest_off_its_site_Å": 0.28, "largest_move_of_a_host_atom_Å": 0.7, "the_cell's_moment_μB": 0, "highest_filled_orbital": {"eV": 8.07, "percent_on_the_guest": 2}, "lowest_empty_orbital": {"eV": 9.95, "percent_on_the_guest": 1}}, "-3": {"nearest_atoms_Å": {"Y": [2.67, 2.76, 2.78], "F": [2.8, 2.81, 2.82, 2.84, 2.86, 2.86, 2.87, 2.93, 3.07]}, "guest_off_its_site_Å": 0.31, "largest_move_of_a_host_atom_Å": 1.19, "the_cell's_moment_μB": 1, "moment_on_the_guest_μB": 0.01, "highest_filled_orbital": {"eV": 7.96, "percent_on_the_guest": 1}, "lowest_empty_orbital": {"eV": 9.91, "percent_on_the_guest": 1}}, "-4": {"nearest_atoms_Å": {"Y": [2.69, 2.76, 2.81], "F": [2.81, 2.82, 2.82, 2.84, 2.85, 2.86, 2.87, 2.95, 3.1]}, "guest_off_its_site_Å": 0.36, "largest_move_of_a_host_atom_Å": 1.03, "the_cell's_moment_μB": 0, "highest_filled_orbital": {"eV": 8.06, "percent_on_the_guest": 0}, "lowest_empty_orbital": {"eV": 9.75, "percent_on_the_guest": 0}}}}, "DD-RSH-CAM": {"moments_and_shares": "Hirshfeld's and Voronoi's, in our DFT code", "nearest_atoms_of_the_replaced_atom_Å": {"Y": [2.27, 2.28, 2.55], "F": [2.57, 2.57, 2.75, 2.75, 2.79, 2.79, 2.81, 2.81]}, "by_charge": {"+4": {"nearest_atoms_Å": {"F": [1.75, 1.81, 1.9, 1.92, 2.76, 2.84, 2.9, 3.06, 3.12], "Y": [2.98, 3.19]}, "guest_off_its_site_Å": 1.27, "largest_move_of_a_host_atom_Å": 1.9, "the_cell's_moment_μB": 0, "highest_filled_orbital": {"eV": 0.52, "percent_on_the_guest": 46}, "lowest_empty_orbital": {"eV": 9.02, "percent_on_the_guest": 49}}, "+2": {"nearest_atoms_Å": {"F": [1.9, 1.93, 2.62, 2.68, 2.84, 2.88, 2.92, 2.97], "Y": [2.78, 2.91, 2.93]}, "guest_off_its_site_Å": 0.68, "largest_move_of_a_host_atom_Å": 1.08, "the_cell's_moment_μB": 0, "highest_filled_orbital": {"eV": 1.59, "percent_on_the_guest": 63}, "lowest_empty_orbital": {"eV": 9.72, "percent_on_the_guest": 50}}, "+1": {"nearest_atoms_Å": {"F": [2.64, 2.64, 2.69, 2.69, 2.74, 2.74, 2.95, 2.95, 3.04], "Y": [2.67, 2.76, 2.82]}, "guest_off_its_site_Å": 0.23, "largest_move_of_a_host_atom_Å": 0.49, "the_cell's_moment_μB": 1, "moment_on_the_guest_μB": 0.79, "highest_filled_orbital": {"eV": 1.52, "percent_on_the_guest": 63}, "lowest_empty_orbital": {"eV": 6.63, "percent_on_the_guest": 75}}, "0": {"nearest_atoms_Å": {"Y": [2.61, 2.67, 2.71], "F": [2.79, 2.79, 2.83, 2.83, 2.86, 2.86, 2.96, 2.96, 3.07]}, "guest_off_its_site_Å": 0.17, "largest_move_of_a_host_atom_Å": 0.39, "the_cell's_moment_μB": 0, "highest_filled_orbital": {"eV": 3.35, "percent_on_the_guest": 76}, "lowest_empty_orbital": {"eV": 13.54, "percent_on_the_guest": 9}}, "-2": {"nearest_atoms_Å": {"Y": [2.67, 2.73, 2.79], "F": [2.81, 2.81, 2.82, 2.82, 2.83, 2.84, 2.91, 2.93, 3.12]}, "guest_off_its_site_Å": 0.29, "largest_move_of_a_host_atom_Å": 0.74, "the_cell's_moment_μB": 0, "highest_filled_orbital": {"eV": 9.53, "percent_on_the_guest": 2}, "lowest_empty_orbital": {"eV": 13.33, "percent_on_the_guest": 1}}, "-3": {"nearest_atoms_Å": {"Y": [2.66, 2.76, 2.77], "F": [2.81, 2.83, 2.83, 2.85, 2.85, 2.89, 2.9, 2.94, 3.06]}, "guest_off_its_site_Å": 0.3, "largest_move_of_a_host_atom_Å": 1.15, "the_cell's_moment_μB": 1, "moment_on_the_guest_μB": 0.01, "highest_filled_orbital": {"eV": 9.53, "percent_on_the_guest": 1}, "lowest_empty_orbital": {"eV": 13.29, "percent_on_the_guest": 1}}, "-4": {"nearest_atoms_Å": {"Y": [2.71, 2.79, 2.81], "F": [2.82, 2.83, 2.84, 2.86, 2.86, 2.86, 2.88, 2.96, 3.12]}, "guest_off_its_site_Å": 0.38, "largest_move_of_a_host_atom_Å": 0.99, "the_cell's_moment_μB": 0, "highest_filled_orbital": {"eV": 9.75, "percent_on_the_guest": 0}, "lowest_empty_orbital": {"eV": 13.13, "percent_on_the_guest": 1}}}}}, "structure": {"host": {"relaxed_in": "r²SCAN", "relaxed_by": "our DFT code", "cell": {"a": 6.373, "b": 6.861, "c": 4.377}, "sites": [["Y", "4c", 0.1311, 0.25, 0.0619], ["F", "4c", 0.4773, 0.25, 0.9116], ["F", "8d", 0.1653, 0.5632, 0.8795]], "starting_structure": "a measured one from the Crystallography Open Database"}, "defect_in_r²SCAN": {"supercell_vectors_Å": [[6.373, -6.861, 4.377], [-6.373, -6.861, -4.377], [6.373, 0.0, -8.753]], "the_16_nearest_atoms_from_the_guest_by_charge_Å": {"+4": [["F", 0.91, 1.37, -0.81], ["F", 1.39, 0.24, 1.29], ["F", -0.63, -1.46, 1.1], ["F", -1.17, 0.35, -1.52], ["F", -0.22, 2.46, 1.3], ["F", -2.5, 1.19, 0.52], ["F", 2.52, -1.15, -0.89], ["Y", 0.76, -1.79, -2.23], ["F", -1.39, -2.14, -1.6], ["F", -1.41, 0.24, 2.75], ["F", 0.69, -3.05, -0.47], ["Y", -1.3, 2.74, -0.93], ["F", 1.86, -2.18, 1.64], ["Y", -2.94, -0.94, 1.41], ["Y", 0.55, -1.03, 3.23], ["F", 1.77, 0.08, -2.96]], "+2": [["F", -0.64, 1.39, 1.22], ["F", 0.8, -1.39, -1.18], ["F", 2.23, -0.9, 1.08], ["F", -1.43, -0.74, 2.14], ["Y", 0.65, 0.7, -2.57], ["F", 2.02, 1.72, 0.97], ["F", -1.2, -0.78, -2.48], ["Y", -2.78, 0.42, 0.67], ["F", -0.06, -2.84, 0.69], ["Y", 1.05, 0.46, 2.7], ["F", -2.42, -1.64, -0.22], ["F", 0.85, 2.6, -1.35], ["F", 2.76, 0.51, -1.58], ["F", -1.3, 1.78, -2.39], ["F", -2.35, 2.57, -0.09], ["F", 0.83, -1.71, 3.0]], "+1": [["Y", 0.79, 0.0, -2.52], ["F", 0.98, 2.09, -1.32], ["F", 0.98, -2.09, -1.32], ["F", -1.1, 1.25, 2.12], ["F", -1.1, -1.25, 2.12], ["F", 2.14, -1.31, 1.02], ["F", 2.14, 1.31, 1.02], ["Y", -2.61, 0.0, 0.81], ["Y", 0.94, 0.0, 2.61], ["F", -1.13, 1.28, -2.42], ["F", -1.13, -1.28, -2.42], ["F", -2.21, 2.09, -0.12], ["F", -2.21, -2.09, -0.12], ["F", 2.94, 0.0, -1.54], ["F", 0.08, 3.36, 0.76], ["F", 0.08, -3.36, 0.76]], "0": [["Y", 0.88, 0.0, -2.44], ["Y", -2.52, 0.0, 0.82], ["Y", 0.96, 0.0, 2.51], ["F", -1.1, 1.26, 2.22], ["F", -1.11, -1.26, 2.21], ["F", 2.26, 1.32, 1.01], ["F", 2.26, -1.32, 1.01], ["F", 1.14, 2.2, -1.43], ["F", 1.14, -2.2, -1.43], ["F", -1.05, 1.3, -2.44], ["F", -1.05, -1.3, -2.44], ["F", -2.18, 2.12, -0.11], ["F", -2.18, -2.12, -0.11], ["F", 3.04, 0.0, -1.54], ["F", 0.15, 3.36, 0.75], ["F", 0.15, -3.36, 0.75]], "-3": [["Y", -2.52, 0.05, 0.87], ["Y", 0.82, 0.08, 2.61], ["Y", 0.96, 0.48, -2.53], ["F", -1.2, -1.25, -2.21], ["F", 1.04, -2.33, -1.21], ["F", -1.08, -1.25, 2.3], ["F", 2.18, -1.28, 1.28], ["F", 2.16, 1.44, 1.2], ["F", -1.12, 1.35, 2.27], ["F", 0.98, 2.44, -1.19], ["F", -1.19, 1.47, -2.26], ["F", -2.26, -2.08, 0.07], ["F", 2.9, -0.19, -1.09], ["F", -2.25, 2.21, 0.03], ["F", 0.07, -3.35, 0.97], ["F", 0.06, 3.51, 0.96]], "-4": [["Y", -2.55, 0.0, 0.88], ["Y", 0.78, 0.04, 2.62], ["F", 2.14, -1.29, 1.27], ["F", 2.12, 1.41, 1.2], ["F", 0.98, -2.36, -1.18], ["Y", 0.84, 0.52, -2.65], ["F", -1.31, -1.29, -2.15], ["F", -1.11, -1.27, 2.29], ["F", -1.12, 1.33, 2.26], ["F", 0.87, 2.44, -1.21], ["F", -1.27, 1.45, -2.26], ["F", -2.25, -2.14, 0.1], ["F", 2.95, -0.15, -1.16], ["F", -2.35, 2.19, 0.05], ["F", 0.04, -3.38, 1.0], ["F", 0.01, 3.48, 0.97]]}}}, "notes": {"on all the methods": ["Charges from +4 to −4 were calculated, in a supercell of 96 atoms whose images lie 10.3 Å apart. There, at one mean-value k-point, away from Γ, VASP relaxed 262 defect structures with PBEsol, and then, with r²SCAN, the best at each charge that the defect held. A relaxation stops, often at its first step in the second functional, once it is predicted to gain under 4 meV more in the first or 8 meV in the second (16 after its first step), and that gain is counted. One that runs out of steps may have up to 50 meV left. The size correction (after Kumagai and Oba) uses a static permittivity of 9.2 to 14.2 by axis. Of the structures in PBEsol, 84 began from random distortions on the reported site, at charges of +4, +3, +2, +1, 0, −1, −2, −3 and −4, and six of these came to no usable end. Where PBEsol left other forms near the best there, the lowest few were relaxed in r²SCAN too. Last, seven in PBEsol began from the best structure of a nearby charge. That stage, with its finds carried to nearby charges, lowered the first supercell's own state by 0.21 eV at −1, 0.55 eV at −2, 0.46 eV at −3 and 1.43 eV at −4. Each of two sites of F had its own search through the charges. The numbers here are for the site F1, on which the defect costs least in r²SCAN, to within 0.1 eV, in mid-gap.", "With r²SCAN, VASP also ran the states that are stable or nearly so in a larger supercell, of 192 atoms whose images lie 13.7 Å apart, but not every run there finished and came to rest. So they all keep the first cell's energies.", "The levels on the other site are only for information, and are from r²SCAN's energies, counted from HSE06's valence-band top.", "No charge more positive than +4 was calculated, though it may reach one, so a level may be missing, and the formation energy too high.", "An electron that might trap itself beside it wasn't sought.", "Only the nearest neighbours are listed, so longer bonds may be left out.", "An element's sites are numbered in the order in which the structure lists them.", "Every value leaves out spin–orbit coupling, which in r²SCAN hardly changes the host's gap.", "The host was relaxed with its symmetry kept. On a coarser k-mesh that both codes took, VASP's gap with the supercell's PAW files differs from our DFT code's in HSE06 by −0.010 eV (−0.1%), and in DD-RSH-CAM by −0.026 eV (−0.2%).", "DD-RSH-CAM's share of exact exchange comes from the electronic permittivity in r²SCAN, and wasn't made self-consistent. Fitted to the screening in the random-phase approximation on r²SCAN's bands, its inverse range is 1.52 Å⁻¹.", "The search can still miss a lower structure. In 91 settled defects of a random sample, twelve further random starting structures at each charge that they held lowered the least energy at some Fermi level by over 0.1 eV in 11, in r²SCAN's first supercell. The median of those falls was 0.4 eV (17% of the gap), and the largest 1.9 eV. Counting unstable charges too, 27 of 424 states fell by over 0.1 eV. This record's values include no such further random structures.", "At a charge of −1 and −3, the stage with random starts replaced the search's earlier state, for a gain of under 0.5 eV. That earlier state didn't go on to any larger supercell or hybrid, where it could be the lower. ", "To scale any error here, 0.1 eV is 0.98% of this crystal's gap in HSE06. The tests and other runs of ours that the methods' notes cite mostly used earlier builds of the programs."], "on r²SCAN": ["Aligned by the mean electrostatic potential, HSE06's valence-band top lies 1.09 eV below r²SCAN's, and its conduction-band bottom 0.48 eV above r²SCAN's, whose gap is 8.68 eV with the supercell's settings. Unless it is said below, a deep level stays put while those edges move, so its depth changes by that edge's shift.", "The level (+4/+2) takes more than one electron at once (negative U), and there the charge +3 lies 0.14 eV higher. The level (0/−3) takes more than one electron at once, but there the charge −1 lies 0.03 eV higher and −2 lies 0.04 eV higher, so near that a negative U isn't shown.", "At a charge of 0, it has 3 Y at 2.60 to 2.69 Å and 10 F at 2.78 to 3.04 Å, where F had 3 Y at 2.29 to 2.50 Å and 10 F at 2.58 to 2.93 Å. At a charge of +1, with one unpaired electron and 64% of the atoms' spin on one Br, it has 3 Y at 2.64 to 2.77 Å and 10 F at 2.66 to 3.04 Å, where F had 3 Y at 2.29 to 2.50 Å and 10 F at 2.58 to 2.93 Å. At a charge of +2, it has 5 F at 1.96 to 2.83 Å, where F had 3 Y at 2.29 to 2.50 Å and 6 F at 2.58 to 2.77 Å (of which 3 Y are now 2.74 to 2.93 Å away and 1 F is now 3.05 Å away), and lies 0.6 Å off the site, and one F atom has moved 1.0 Å towards the defect's site. At a charge of −3, with one unpaired electron and 82% of the atoms' spin on two Y, it has 3 Y at 2.67 to 2.75 Å and 11 F at 2.81 to 3.16 Å, where F had 3 Y at 2.29 to 2.50 Å and 10 F at 2.58 to 2.93 Å, and lies 0.3 Å off the site, and one F atom has moved 1.2 Å off its site. At a charge of +4, it has 4 F at 1.83 to 1.95 Å, where F had 3 Y at 2.29 to 2.50 Å and 6 F at 2.58 to 2.77 Å (of which 3 Y are now 2.96 to 3.44 Å away and 3 F are now 3.09 to 3.30 Å away), and lies 1.2 Å off the site, and 2 F atoms have moved 1.8 to 1.9 Å towards the defect's site.", "At a charge of −2 it or the atoms near it can rearrange, but the best such structure that was found misses being stable by 0.04 eV where it comes nearest: it has 3 Y at 2.67 to 2.75 Å and 11 F at 2.79 to 3.23 Å, where F had 3 Y at 2.29 to 2.50 Å and 10 F at 2.58 to 2.93 Å, and lies 0.3 Å off the site.", "At a charge of +1 the defect can capture an electron from the conduction-band bottom, which frees 7.57 eV. The atoms then move, by 2.4 amu^½ Å in mass-weighted distance, and give 1.31 eV to phonons, so the emission peaks at 6.26 eV. Of that relaxation, 0.55 eV is the correction for the cell's size, mostly for the ions' polarisation beyond it. The motion and its forces are only those within the cell. By the forces that set off that motion, the phonons' mean energy is 47 meV, and so the Huang–Rhys factor is 28. That makes the band 0.58 eV wide at half its height in the cold, and 0.69 eV at 300 K. The two states' parabolas cross 7.5 eV up, which is the classical barrier to capture without light. Any error in HSE06's gap passes into these energies. Stiff modes rule the phonons' mean energy, so the Huang–Rhys factor is a lower bound. The electron is taken from its band's edge, though by this method it first traps itself in this crystal, by 1.32 eV, which would lower the zero-phonon line by as much. In our tests of an earlier version of this method in GaN, emission peaks were 0.15 to 0.9 eV too low, or 4 to 26% of its gap.", "Br₂ and F₂ are taken as no richer than at 1000 K and 1 bar, and all else is at 0 K. With the Fermi level less than 1.36 eV above the valence-band top, or less than 0.19 eV below the conduction-band bottom, its energy is below zero, so it would form until it had pushed the Fermi level back.", "The size correction reaches 3.1 eV, so the energy at a charge of +4 and +3 is less sure. By this method, the last hole at a charge of +4 is bound hardly more deeply, if at all, than one that traps itself in the perfect crystal, which gains 1.56 eV with its self-interaction avoided. So it may belong or pass to the host, and that charge may not be stable. By this method, the last electron at a charge of −3 and −4 is bound hardly more deeply, if at all, than one that traps itself in the perfect crystal, which gains 1.32 eV with its self-interaction avoided. So it may belong or pass to the host, and those charges may not be stable. Its structure at a charge of −4 isn't described here, and may differ by bonds that are broken or made. HSE06 often makes so wide a gap too narrow, by a few tenths of an eV or, in the widest, by over 2 eV, so levels may lie further from one edge or both than is given, and one just inside the true gap may be missed. The edges' error also passes into the formation energies of charged states, and of those with a shallow or localised carrier.", "The chemical potentials rest on energies at 0 K in r²SCAN, by our DFT code, of the elements, the host and any competing phases, each relaxed within its symmetry and searched for lower magnetic states in small cells. Those phases were picked from lists of known and predicted crystals by earlier calculations and learned potentials' estimates, so one may have been missed. Unmeasured cells that seem to be only the host with a little of the guest weren't counted.", "The formation energy depends only on the difference between the two chemical potentials, and other pairs may give the same.", "The potentials depend on a compound of which our lists have no measured structure. If it isn't really so stable, the defect would usually cost less.", "Between the charges 0 and −3 this Br's Bader charge changes by only 0.04 e, so the carriers that make that difference probably lie mostly on the host's atoms.", "Between the charges −3 and −4 this Br's Bader charge changes by only 0.01 e, so the carriers that make that difference probably lie mostly on the host's atoms."], "on HSE06": ["Our DFT code then relaxed the perfect cell and ten of the defect's structures in HSE06, on the same lattice. The perfect cell's atoms moved by up to 0.01 Å, which gained 0.02 eV, and the defect's structures were given the same moves beforehand. The valence-band top and the gap of 10.23 eV are HSE06's by our DFT code for the crystal's own cell, whose atoms were relaxed likewise, but on a k-mesh and with its symmetry kept. That narrowed the gap by 0.03 eV.", "At each structure's end our DFT code searched for a lower electronic state, with the net spin free. The atoms were held in that search, so it can miss a state that is lower only once they have moved. For the states that count it found none more than 0.03 eV lower.", "As the Fermi level rises through the gap, the defect's charge goes from +4 to +2, then +1, then 0, then −2, then −3, then −4. (+4/+2) lies 1.51 eV above the valence-band top and 8.72 eV below the conduction-band bottom. It takes more than one electron at once (negative U), and there the charge +3 lies 0.29 eV higher. (+2/+1) lies 2.46 eV above the valence-band top and 7.77 eV below the conduction-band bottom. (+1/0) lies 2.62 eV above the valence-band top and 7.61 eV below the conduction-band bottom. (0/−2) lies 9.49 eV above the valence-band top and 0.74 eV below the conduction-band bottom. It takes more than one electron at once, but there the charge −1 lies 0.05 eV higher, so near that a negative U isn't shown. (−2/−3) lies 9.49 eV above the valence-band top and 0.73 eV below the conduction-band bottom. (−3/−4) lies 9.74 eV above the valence-band top and 0.48 eV below the conduction-band bottom.", "Counting from the valence-band top, the study from r²SCAN's energies, in HSE06's gap of 10.26 eV on r²SCAN's structure, has (+4/+2) at 1.41 eV; (+2/+1) at 2.16 eV; (+1/0) at 2.69 eV; (0/−3) at 9.42 eV; (−3/−4) at 9.76 eV.", "At a charge of 0, it has 3 Y at 2.61 to 2.70 Å and 10 F at 2.77 to 3.05 Å, where F had 3 Y at 2.29 to 2.51 Å and 10 F at 2.58 to 2.93 Å. At a charge of +1, with one unpaired electron and 72% of the atoms' spin on one Br, it has 3 Y at 2.64 to 2.81 Å and 10 F at 2.64 to 3.04 Å, where F had 3 Y at 2.29 to 2.51 Å and 10 F at 2.58 to 2.93 Å. At a charge of +2, it has 5 F at 1.93 to 2.83 Å, where F had 3 Y at 2.29 to 2.51 Å and 6 F at 2.58 to 2.78 Å (of which 3 Y are now 2.75 to 2.92 Å away and 1 F is now 3.05 Å away), and lies 0.6 Å off the site, and one F atom has moved 1.1 Å towards the defect's site. At a charge of −2, it has 3 Y at 2.66 to 2.76 Å and 11 F at 2.79 to 3.22 Å, where F had 3 Y at 2.29 to 2.51 Å and 10 F at 2.58 to 2.93 Å, and lies 0.3 Å off the site. At a charge of −3, with one unpaired electron and 72% of the atoms' spin on two Y, it has 3 Y at 2.67 to 2.78 Å and 11 F at 2.80 to 3.16 Å, where F had 3 Y at 2.29 to 2.51 Å and 10 F at 2.58 to 2.93 Å, and lies 0.3 Å off the site, and one F atom has moved 1.2 Å off its site.", "The defect's own relaxation in HSE06 gained 0.07 eV at +4, 0.04 eV at +3, 0.04 eV at +2, 0.01 eV at +1, 0.01 eV at 0, 0.02 eV at −1, 0.02 eV at −2, 0.04 eV at −3 and 0.04 eV at −4.", "At a charge of +1 the defect can capture an electron from the conduction-band bottom, which frees 7.61 eV. The atoms then move, by 2.5 amu^½ Å in mass-weighted distance, and give 1.41 eV to phonons, so the emission peaks at 6.20 eV. Of that relaxation, 0.56 eV is the correction for the cell's size, mostly for the ions' polarisation beyond it. The motion and its forces are only those within the cell. By the forces that set off that motion, the phonons' mean energy is 47 meV, and so the Huang–Rhys factor is 30. That makes the band 0.61 eV wide at half its height in the cold, and 0.71 eV at 300 K. The two states' parabolas cross 6.8 eV up, which is the classical barrier to capture without light. Any error in HSE06's gap passes into these energies. Stiff modes rule the phonons' mean energy, so the Huang–Rhys factor is a lower bound. This hybrid's light, as it's calculated here, wasn't checked against measurement.", "The charge +1 is stable by only 0.08 eV, which is within this method's error, so it may not be stable at all. In the study in r²SCAN, the last hole at a charge of +4 is bound hardly more deeply, if at all, than one that traps itself in the perfect crystal, which gains 1.56 eV with its self-interaction avoided. So it may belong or pass to the host, and that charge may not be stable. In the study in r²SCAN, the last electron at a charge of −2, −3 and −4 is bound hardly more deeply, if at all, than one that traps itself in the perfect crystal, which gains 1.32 eV with its self-interaction avoided. So it may belong or pass to the host, and those charges may not be stable. HSE06 often makes so wide a gap too narrow, by a few tenths of an eV or, in the widest, by over 2 eV, so levels may lie further from one edge or both than is given, and one just inside the true gap may be missed."], "on DD-RSH-CAM": ["Our DFT code then relaxed the perfect cell and ten of the defect's structures in DD-RSH-CAM, on the same lattice. The perfect cell's atoms moved by up to 0.03 Å, which gained 0.12 eV, and the defect's structures were given the same moves beforehand. The valence-band top and the gap of 13.52 eV are DD-RSH-CAM's by our DFT code for the crystal's own cell, whose atoms were relaxed likewise, but on a k-mesh and with its symmetry kept. That narrowed the gap by 0.08 eV. DD-RSH-CAM's share of exact exchange falls from 100% at short range to 39% at long range, which is the inverse of the crystal's electronic permittivity, and is half way between at 0.3 Å.", "At each structure's end our DFT code searched for a lower electronic state, with the net spin free. The atoms were held in that search, so it can miss a state that is lower only once they have moved. For the states that count it found none more than 0.03 eV lower.", "As the Fermi level rises through the gap, the defect's charge goes from +4 to +2, then +1, then 0, then −2, then −3, then −4. (+4/+2) lies 3.58 eV above the valence-band top and 9.94 eV below the conduction-band bottom. It takes more than one electron at once (negative U), and there the charge +3 lies 0.31 eV higher. (+2/+1) lies 4.68 eV above the valence-band top and 8.84 eV below the conduction-band bottom. (+1/0) lies 4.76 eV above the valence-band top and 8.76 eV below the conduction-band bottom. (0/−2) lies 11.94 eV above the valence-band top and 1.58 eV below the conduction-band bottom. It takes more than one electron at once, but there the charge −1 lies 0.02 eV higher, so near that a negative U isn't shown. (−2/−3) lies 11.94 eV above the valence-band top and 1.58 eV below the conduction-band bottom. (−3/−4) lies 12.36 eV above the valence-band top and 1.16 eV below the conduction-band bottom.", "Counting from the valence-band top, the study from r²SCAN's energies, in HSE06's gap of 10.3 eV, has (+4/+2) at 1.41 eV; (+2/+1) at 2.16 eV; (+1/0) at 2.69 eV; (0/−3) at 9.42 eV; (−3/−4) at 9.76 eV. That puts (+4/+2) 8.84 eV, (+2/+1) 8.10 eV, (+1/0) 7.57 eV, (0/−3) 0.83 eV and (−3/−4) 0.50 eV below HSE06's conduction-band bottom.", "At a charge of 0, it has 3 Y at 2.61 to 2.71 Å and 10 F at 2.79 to 3.07 Å, where F had 3 Y at 2.27 to 2.55 Å and 10 F at 2.56 to 2.94 Å. At a charge of +1, with one unpaired electron and 79% of the atoms' spin on one Br, it has 10 F at 2.64 to 3.04 Å and 3 Y at 2.67 to 2.82 Å, where F had 3 Y at 2.27 to 2.55 Å and 10 F at 2.56 to 2.94 Å. At a charge of +2, it has 3 F at 1.90 to 2.68 Å, where F had 3 Y at 2.27 to 2.55 Å and 4 F at 2.56 to 2.76 Å (of which 3 Y are now 2.78 to 2.93 Å away and 1 F is now 3.07 Å away), and lies 0.7 Å off the site, and one F atom has moved 1.1 Å towards the defect's site. At a charge of −2, it has 3 Y at 2.67 to 2.79 Å and 11 F at 2.81 to 3.24 Å, where F had 3 Y at 2.27 to 2.55 Å and 10 F at 2.56 to 2.94 Å, and lies 0.3 Å off the site, and one Y atom has moved 0.7 Å away from the defect's site. At a charge of −3, with one unpaired electron and 73% of the atoms' spin on two Y, it has 3 Y at 2.66 to 2.77 Å and 11 F at 2.81 to 3.18 Å, where F had 3 Y at 2.27 to 2.55 Å and 10 F at 2.56 to 2.94 Å, and lies 0.3 Å off the site, and one F atom has moved 1.1 Å off its site.", "The defect's own relaxation in DD-RSH-CAM gained 0.41 eV at +4, 0.20 eV at +3, 0.15 eV at +2, 0.06 eV at +1, 0.04 eV at 0, 0.06 eV at −1, 0.11 eV at −2, 0.14 eV at −3 and 0.16 eV at −4.", "At a charge of +1 the defect can capture an electron from the conduction-band bottom, which frees 8.76 eV. The atoms then move, by 2.7 amu^½ Å in mass-weighted distance, and give 1.59 eV to phonons, so the emission peaks at 7.17 eV. Of that relaxation, 0.59 eV is the correction for the cell's size, mostly for the ions' polarisation beyond it. The motion and its forces are only those within the cell. By the forces that set off that motion, the phonons' mean energy is 49 meV, and so the Huang–Rhys factor is 33. That makes the band 0.66 eV wide at half its height in the cold, and 0.76 eV at 300 K. The two states' parabolas cross 8.1 eV up, which is the classical barrier to capture without light. Any error in DD-RSH-CAM's gap passes into these energies. Stiff modes rule the phonons' mean energy, so the Huang–Rhys factor is a lower bound. This hybrid's light, as it's calculated here, wasn't checked against measurement.", "The charge +1 is stable by only 0.04 eV, which is within this method's error, so it may not be stable at all. In the study in r²SCAN, the last hole at a charge of +4 is bound hardly more deeply, if at all, than one that traps itself in the perfect crystal, which gains 1.56 eV with its self-interaction avoided. So it may belong or pass to the host, and that charge may not be stable. In the study in r²SCAN, the last electron at a charge of −2, −3 and −4 is bound hardly more deeply, if at all, than one that traps itself in the perfect crystal, which gains 1.32 eV with its self-interaction avoided. So it may belong or pass to the host, and those charges may not be stable. In our tests on seven alkali halides, DD-RSH-CAM's gap was within 0.45 eV of the measured one in five, and 0.8 and 1.3 eV too wide in the two fluorides. So this gap may be too wide, and levels may lie nearer one edge or both than is given."]}, "run_times": ["HSE06 single point, with a search for lower states, in our DFT code, 2 runs (96 atoms): 455 to 589 s each on 8 vCPUs (AMD EPYC, Intel Xeon).", "HSE06 relaxation, with a search for lower states, in our DFT code, 11 runs (96 atoms): 277 to 4,701 s each on 8 vCPUs (AMD EPYC, Intel Xeon).", "HSE06 band edges of the host in our DFT code (16 atoms): 16 s on 16 vCPUs (AMD EPYC).", "HSE06 relaxation of the host's own cell in our DFT code (16 atoms): 85 s on 8 vCPUs (AMD EPYC).", "HSE06 band edges of the host in our DFT code (16 atoms): 59 s on 8 vCPUs (AMD EPYC).", "DD-RSH-CAM single point, with a search for lower states, in our DFT code, 2 runs (96 atoms): 983 to 991 s each on 8 vCPUs (AMD EPYC, Intel Xeon).", "DD-RSH-CAM relaxation, with a search for lower states, in our DFT code, 11 runs (96 atoms): 832 to 13,942 s each on 8 vCPUs (AMD EPYC, Intel Xeon).", "DD-RSH-CAM band edges of the host in our DFT code (16 atoms): 34 s on 16 vCPUs (AMD EPYC).", "DD-RSH-CAM relaxation of the host's own cell in our DFT code (16 atoms): 115 s on 8 vCPUs (AMD EPYC).", "DD-RSH-CAM band edges of the host in our DFT code (16 atoms): 91 s on 8 vCPUs (AMD EPYC).", "HSE06 single point of a reference in our DFT code, 2 runs (2 to 4 atoms): 5 to 15 s each on 8 vCPUs (AMD EPYC).", "r²SCAN single point, with a search for lower states, in our DFT code, 7 runs (96 atoms): 57 to 1,516 s each on 8 vCPUs (AMD EPYC, Intel Xeon).", "r²SCAN single point of a reference in our DFT code, 2 runs (2 to 4 atoms): 4 to 5 s each on 8 vCPUs (AMD EPYC, Intel Xeon).", "G₀W₀ of the host in our DFT code (16 atoms): 47 s on 16 vCPUs (Intel Xeon).", "G₀W₀ of a doped supercell in our DFT code, 3 runs (96 atoms): 79 to 131 s each on 16 vCPUs (AMD EPYC, Intel Xeon)."]}